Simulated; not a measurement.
{"formula": "Sr2Rh3PdGe4", "space_group": "P-4m2", "property": "plasma frequency and Fermi velocity", "method": {"name": "r²SCAN", "program": "The DFT code and BoltzTraP2 26.3.1", "known_error": "In our tests on 28 metals, its plasma frequencies missed the measured ones by 13% in the median and were mostly too high, most of all in the magnets Fe and FeSn, at 1.7 and 2.6 times the measured."}, "notes": ["BoltzTraP2 interpolated the bands from 276 irreducible k-points. The sums over the Fermi surface are at 300 K, without spin–orbit coupling. The plasma frequency is Drude's, unscreened. All electrons are taken to have one mean free path λ, which isn't calculated. Correlations that make electrons heavier are left out."], "values": {"plasma_frequency_eV": 3.81, "rms_fermi_velocity_1e5_m_per_s": 3.63, "resistivity_times_mean_free_path_1e-16_ohm_m2": 13.5, "lowest_plasma_frequency_eV": 2.11, "highest_plasma_frequency_eV": 4.42, "resistivity_times_mean_free_path_along_best_axis_1e-16_ohm_m2": 10.2, "resistivity_times_mean_free_path_along_worst_axis_1e-16_ohm_m2": 37.9}, "structure": {"cell": {"a": 4.342, "c": 10.072}, "sites": [["Sr", "2g", 0, 0.5, 0.2528], ["Rh", "1a", 0, 0, 0], ["Rh", "2g", 0, 0.5, 0.6244], ["Pd", "1b", 0.5, 0.5, 0], ["Ge", "1c", 0.5, 0.5, 0.5], ["Ge", "1d", 0, 0, 0.5], ["Ge", "2g", 0, 0.5, 0.8735]], "relaxed_in": "r²SCAN", "starting_structure": "a calculated one from the Alexandria database"}, "ground_state": {"method": "r²SCAN", "program": "dft", "energy_above_hull_meV_per_atom": 97, "magnetic_order": "none"}, "notes_on_the_results": {"notes": ["The plasma frequency is 4.42 eV in the ab plane and 2.11 along c, with a root mean square of 3.81. On their own k-mesh, these sums have 0.80 states per eV and atom at the Fermi level.", "The resistivity times λ is 10.2 × 10⁻¹⁶ Ω m² in the ab plane and 37.9 along c, with a harmonic mean of 13.5."]}, "run_times": {"this_property": ["r²SCAN single point with band energies (10 atoms, 256 k-points, bands at 50 k-points): 27 s on 4 vCPUs (AMD EPYC).", "r²SCAN single point with band energies, 4 runs (10 atoms, 256 k-points): from 14 s (bands at 126 k-points) to 48 s (bands at 320 k-points) on 16 vCPUs (AMD EPYC), summing to 1.8 min.", "BoltzTraP2, band interpolation and Boltzmann transport, 3 runs (10 atoms, 9 bands): from 5 s (50 irreducible k-points) to 5 s (276 irreducible k-points) on 4 vCPUs (Intel Xeon), summing to 15 s.", "Together these used 32 vCPU-minutes."]}}